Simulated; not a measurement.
{"formula": "ScWN3", "space_group": "P2_1/m", "property": "spin–orbit splittings at the band edges", "method": {"name": "r²SCAN with spin–orbit coupling", "program": "dft", "known_error": "In our tests on 11 semiconductors with no atom heavier than tellurium, r²SCAN's split-off energies were typically 5% under the measured ones (in Carrier and Wei, arXiv:cond-mat/0403409), while its gaps are usually too narrow, and its spin splittings have had only one test against measurement (Sakano et al., arXiv:1205.3005)."}, "notes": ["The bands, and so the gap, were made self-consistent with spin–orbit coupling, with no atom moved.", "The crystal has an inversion, which with time reversal keeps every level twofold, so no band's spins are split.", "The remaining notes are on the crystal's structure and ground state.", "The gap in r²SCAN is typically 20 to 30% too narrow, by our tests."], "structure": {"cell": {"a": 5.458, "b": 3.319, "c": 7.559, "beta": 99.1}, "sites": [["Sc", "2e", 0.2328, 0.25, 0.4198], ["W", "2e", 0.3237, 0.25, 0.8229], ["N", "2e", 0.0397, 0.25, 0.6559], ["N", "2e", 0.5338, 0.25, 0.654], ["N", "2e", 0.6948, 0.25, 0.0559]], "relaxed_in": "r²SCAN", "starting_structure": "a calculated one from the Alexandria database"}, "values": {"r²SCAN_gap_without_the_coupling_eV": 1.47, "r²SCAN_gap_with_the_coupling_eV": 1.47, "valence_top_at": "Γ", "conduction_bottom_at": "Γ", "valence_spin_splitting_meV": 0, "valence_spin_splitting_coefficient_α_eV_Å": 0, "conduction_spin_splitting_meV": 0, "conduction_spin_splitting_coefficient_α_eV_Å": 0}, "ground_state": {"method": "r²SCAN", "program": "dft", "energy_above_hull_meV_per_atom": 28, "magnetic_order": "none"}, "notes_on_the_results": {"notes": ["Without the coupling, neither edge is a threefold level that lies clear of the other bands, so no split-off energy is given."]}, "run_times": {"this_property": ["r²SCAN+SOC single point with band energies (10 atoms, 72 k-points, with a search for the band edges over many further k-points): 15 s on 16 vCPUs (AMD EPYC)."]}}